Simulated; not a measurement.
{"formula": "Cs2Hg3I8", "space_group": "Cm", "property": "a U for most anions' p and metals' d shells, and the gap", "method": {"name": "ACBN0, starting from the crystal as relaxed in r²SCAN+rVV10", "program": "Octopus 16.4; Quantum ESPRESSO 7.5", "run_in": "PBEsol+U by ACBN0", "as_run": ["Octopus calculated a U, less its J, for each shell below, from its own orbitals and occupations by ACBN0, self-consistently in PBEsol, without spin or spin–orbit coupling and with no atom moved."], "by_quantity": ["band gap: PBEsol with ACBN0's U's"], "in_general": "ACBN0 gives most anions' p shells and most metals' filled or filling d shells a U, from their Hartree–Fock energy, self-consistently in PBEsol without spin–orbit coupling. Its orbitals aren't orthogonalised, which can change gaps by 1 eV. A magnet starts from its ground state's order, and its orbitals' states aren't searched. On 67 crystals, four magnetic, our tests missed measured gaps by 0.5 eV on average, and by up to 2.4. Octopus calculates the U's and the bands, and Quantum ESPRESSO checks the gap with the same U's. Our own scripts read the gaps from them."}, "notes": ["Octopus calculated a U, less its J, for each shell below, from its own orbitals and occupations by ACBN0, self-consistently in PBEsol, without spin or spin–orbit coupling and with no atom moved.", "The band edges were sought on the k-mesh, and at the ground state's own edges and nearest valleys."], "values": {"band_gap_by_ACBN0_in_eV": 2.53, "mean_U_of_the_most_electronegative_anion's_p_shell_by_ACBN0_in_eV": 4.2}, "structure": {"cell": {"a": 7.37, "b": 21.858, "c": 7.665, "beta": 110.16}, "sites": [["Cs", "4b", 0, 0.1309, 0], ["Hg", "2a", 0.2257, 0, 0.5516], ["Hg", "4b", 0.3784, 0.1942, 0.6405], ["I", "2a", 0.3204, 0, 0.9272], ["I", "2a", 0.8759, 0, 0.2753], ["I", "4b", 0.0101, 0.3067, 1.0202], ["I", "4b", 0.4606, 0.3086, 0.4961], ["I", "4b", 0.4777, 0.0943, 0.4646]], "relaxed_in": "r²SCAN+rVV10", "starting_structure": "a calculated one from the Materials Project"}, "notes_on_the_results": {"notes": ["Hubbard U: Hg1 5d 6.72, Hg2 5d 7.61, I1 5p 4.09, I2 5p 4.07, I3 5p 4.10, I4 5p 4.24 and I5 5p 4.20 eV. No other shell gets one. A state counts towards a U by its share on that shell, so the U is smaller, often by half, where the shell's band mixes with another.", "Band gap: those U's give 2.53 eV (Quantum ESPRESSO, which checks it, gives 2.54 eV). It is direct. In plain PBEsol, on the same structure, the gap is 1.62 eV."]}, "run_times": {"this_calculation": ["Octopus, PBEsol ACBN0 self-consistent DFT+U ground state with a second run without U (13 atoms, 2×2×2 k-mesh, 44×68×46 real-space grid): 21 min on 16 vCPUs (AMD EPYC)."]}}